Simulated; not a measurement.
{"formula": "RbFe3(SeO4)2(OH)6", "space_group": "R-3m", "property": "magnetic ordering temperature, exchange couplings and magnons", "method": {"name": "r²SCAN+U (U = 2.5 eV on Fe) fit to collinear orders' energies, with a classical Monte Carlo", "program": "The DFT code and UppASD 6.0.2", "known_error": "On oxides and fluorides with a U it was mostly too low, and came within a quarter of the measured ordering temperature for 7 of 9 in our first test but only 1 of 11 in a second, where it gave 0.1 to 2 times the measured one, and it was far too high for a ferromagnetic iodide."}, "notes": ["These values belong to the calculated collinear order, which may well not be the real one, and another order would have others.", "The couplings are from the energies of collinear orders, with the relaxed crystal held. 14 runs were made, in cells of up to 52 atoms. The k-meshes have 18 to 27 points. The order's distortion, which is averaged out of the structure, is left out of these runs too. It lowers the calculated order, so the model can understate that order's stability and its ordering temperature.", "The model leaves out anisotropy, which can hold a collinear order against a small gain.", "The Curie–Weiss temperature is much rougher than an ordering temperature, and can have the wrong sign where couplings compete.", "A coupling's neighbours are the number of such pairs that an atom of its first site has, on average.", "With the same couplings, quantum spins S would have mean-field and Curie–Weiss temperatures (S + 1)/S times as large as these classical ones.", "With a U the couplings and magnons may still be too strong. Classical spins order too low, which can hide that in the temperature.", "The remaining notes are on the crystal's structure and ground state.", "In our tests on oxides, the gap in r²SCAN with a U missed measured ones by 0.5 eV on average, and was about as often too wide as too narrow.", "r²SCAN+U can choose the wrong magnetic order, or give one to a crystal that really has none."], "caution": "Some of these results are doubtful; see the notes after them.", "structure": {"cell": {"a": 7.447, "c": 17.937}, "sites": [["Rb", "3a", 0, 0, 0], ["Fe", "9d", 0.5, 0, 0.5], ["H", "18h", 0.1392, 0.8608, 0.55], ["Se", "6c", 0, 0, 0.3089], ["O", "6c", 0, 0, 0.3998], ["O", "18h", 0.1204, 0.8796, 0.7227], ["O", "18h", 0.1265, 0.8735, 0.1408]], "relaxed_in": "r²SCAN+U (U = 2.5 eV on Fe)", "starting_structure": "a measured one from the Crystallography Open Database"}, "values": {"curie_temperature_K": null, "mean_field_temperature_K": null, "curie_weiss_temperature_K": -435, "model_keeps_the_order": false, "magnon_bandwidth_meV": null, "mean_spins_with_what_they_induce_μB": {"Fe": 5.0}, "chief_couplings": [{"pair": "Fe–Fe", "distance_Å": 3.72, "neighbours": 4, "spins": "67% opposed", "J_meV": -27.0}, {"pair": "Fe–Fe", "distance_Å": 6.35, "neighbours": 4, "spins": "67% opposed", "J_meV": -0.05}, {"pair": "Fe–Fe", "distance_Å": 6.45, "neighbours": 4, "spins": "67% opposed", "J_meV": -0.7}, {"pair": "Fe–Fe", "distance_Å": 7.36, "neighbours": 4, "spins": "parallel", "J_meV": -0.04}, {"pair": "Fe–Fe", "distance_Å": 7.45, "neighbours": 4, "spins": "parallel", "J_meV": -0.35}, {"pair": "Fe–Fe", "distance_Å": 7.45, "neighbours": 2, "spins": "parallel", "J_meV": -0.08}]}, "ground_state": {"method": "r²SCAN+U", "program": "dft", "energy_above_hull_meV_per_atom": 0, "magnetic_order": "ferrimagnetic", "kind_of_order_is_decided_in_this_method": false}, "notes_on_the_results": {"notes": ["They are fitted to E = −Σ J e·e over pairs of unit vectors, so a positive J favours parallel spins. There are 7 couplings, out to 7.4 Å, which take in those of longer bonds. Of the couplings, 1 is too small to tell from none, and taken as none. The fit misses the energies by 0.06 meV per spin, where those energies span 74 meV per spin.", "All of one atom's couplings add up to: Fe +35.2 meV. In such a sum each counts as positive where it favours this order. In the model, parallel spins lie 74 meV per spin above this order, with the structure held.", "Cooled in UppASD, the model ends in a spiral or canted state, 9.3 meV per spin below this order. That gain is 34.6% of the cooled state's energy. In that state the Fe–Fe pairs at 3.72 Å that are parallel in this order have a mean cosine of −0.50, and the Fe–Fe pairs at 3.72 Å that are opposed in this order have a mean cosine of −0.50.", "In a classical Monte Carlo (UppASD) the cooled state orders at 13 K, against 208 K in mean field. Since that state isn't the collinear order that was calculated, neither of its temperatures is given as a value. In one direction its order has next to no stiffness, since its layers or chains are hardly coupled or since couplings cancel, and a lone layer or chain of such spins never quite orders. So the Monte Carlo's figure is only an estimate: the temperature at which the order spreads across the finite sample that was simulated, or across one of its layers. Whether and where the real crystal orders would depend on its anisotropy and on quantum fluctuations, which are left out. In a ferrimagnet the Curie–Weiss temperature describes only the susceptibility far above the transition, and says little about the transition itself.", "The remaining notes are on the crystal's structure and ground state.", "The magnetic order is undecided, since the lowest states are too close to rank with confidence.", "The gap depends on the order: in r²SCAN+U and on the same k-points, another state, with opposed spins and no net moment, has a gap that is 0.34 eV wider.", "A non-collinear magnetic order, of which none was calculated, is likely to be lower.", "In its magnetic order, a distortion shifts atoms by up to 0.01 Å, which is averaged out in the structure that is given."]}, "run_times": {"this_property": ["r²SCAN+U single point, 2 runs (26 atoms, 3×3×3 k-mesh, spin-polarised): 13 to 17 s each on 4 vCPUs (AMD EPYC).", "r²SCAN+U single point, 12 runs (52 atoms, spin-polarised): from 18 s (25 k-points) to 27 s (18 k-points) on 16 vCPUs (AMD EPYC), summing to 4.3 min.", "UppASD, classical Heisenberg Monte Carlo temperature scan with the model's ground state (3 spins and 33 couplings per cell, supercells of some thousands of spins): 61 s on 16 vCPUs (AMD EPYC).", "Together these used 88 vCPU-minutes."]}}